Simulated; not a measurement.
{"formula": "Hf6RuTe2", "space_group": "P-62m", "property": "electric field gradients and quadrupole couplings", "method": {"name": "r²SCAN", "program": "dft", "known_error": "In our tests on 74 crystals, 83 quadrupole couplings of various elements lay typically 10% from the measured ones, and within 25% four times in five, though small ones can be far off."}, "notes": ["The gradients are for atoms at rest. Vzz is the tensor's principal value of largest size. A coupling is the size of eQVzz/h, for the isotope's tabulated quadrupole moment Q (Stone, IAEA, INDC(NDS)-0833, 2021). A site's number counts its element's sites in the structure's order.", "Spin–orbit coupling is left out, which can move the gradients at and beside Hf and Te. In our tests it moved some heavy elements' by next to nothing, and Bi's in Bi₂Se₃ by over half."], "caution": "Some of these results are doubtful; see the notes after them.", "values": {"sites": {"Hf1": {"Vzz_1e21_V_per_m2": -21.3, "asymmetry": 0.9, "Vzz_axis": "at right angles to c (towards a neighbouring Ru)", "isotope": "177Hf", "quadrupole_coupling_size_MHz": 1733, "highest_NQR_line_MHz": 339}, "Hf2": {"Vzz_1e21_V_per_m2": -17.7, "asymmetry": 0.43, "Vzz_axis": "along c", "isotope": "177Hf", "quadrupole_coupling_size_MHz": 1443, "highest_NQR_line_MHz": 303}, "Ru": {"Vzz_1e21_V_per_m2": 16.5, "asymmetry": 0.0, "isotope": "101Ru", "quadrupole_coupling_size_MHz": 184, "highest_NQR_line_MHz": 55.1}, "Te": {"Vzz_1e21_V_per_m2": -11.2, "asymmetry": 0.0}}}, "structure": {"cell": {"a": 7.806, "c": 3.562}, "sites": [["Hf", "3f", 0.402, 0, 0], ["Hf", "3g", 0.7517, 0, 0.5], ["Ru", "1a", 0, 0, 0], ["Te", "2d", "1/3", "2/3", 0.5]], "relaxed_in": "r²SCAN", "starting_structure": "a calculated one from the Open Quantum Materials Database"}, "ground_state": {"method": "r²SCAN", "program": "dft", "energy_above_hull_meV_per_atom": 68, "magnetic_order": "none"}, "notes_on_the_results": {"notes": ["At Ru and Te, a coarser mesh of k-points may change the gradient by up to a quarter, or by 0.04 × 10²¹ V/m² where it is small.", "Where the asymmetry is near 1, Vzz's sign and axis say little."]}, "run_times": {"this_property": ["r²SCAN single point with electric field gradients (9 atoms, 2,783 k-points): 21 s on 16 vCPUs (AMD EPYC).", "r²SCAN single point with electric field gradients (9 atoms, 1,152 k-points): 2.8 min on 4 vCPUs (Intel Xeon).", "Together these used 17 vCPU-minutes."]}}